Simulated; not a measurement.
{"formula": "La2NiO4", "space_group": "P4_2/ncm", "property": "refractive index and optical absorption", "method": {"name": "r²SCAN+U by independent particles, moved to HSE06's gap, without excitons, local fields, phonons or spin–orbit coupling", "program": "dft", "known_error": "We have no test on magnets, and in our tests on 54 other crystals with direct gaps over 1.2 eV, it missed the refractive index measured below the gap by 3% on average."}, "notes": ["In a magnet one shift for all transitions is crude, and those within an ion's own shell, which colour many such crystals, are missing. r²SCAN+U misplaces the f levels of La, so the transitions from or to them are unreliable.", "The onsets share the error of HSE06's gap. In our tests on 44 magnetic insulators of 3d metals, HSE06 missed the measured gap, mostly an edge of absorption, by 0.7 eV on average, and was usually too wide.", "The remaining notes are on the crystal's structure and ground state.", "In our tests on oxides of divalent Mn or Ni, the gap in r²SCAN with a U was mostly too narrow, by up to 1.8 eV.", "r²SCAN+U can choose the wrong magnetic order, or give one to a crystal that really has none."], "values": {"refractive_index_at_long_wavelengths": 2.14, "electronic_permittivity": 4.56, "refractive_index_at_589_nm": 2.19, "refractive_index_at_589_nm_by_polarisation": {"across c": 2.17, "along c": 2.23}, "birefringence_at_long_wavelengths": 0.063, "birefringence_at_589_nm": 0.065, "abbe_number": 31, "onset_of_direct_absorption_at_1_per_μm_eV": 4.39, "onset_above_band_gap_eV": 0.94, "onset_of_direct_absorption_at_10_per_μm_eV": 5.1, "direct_absorption_at_589_nm_per_μm": 0, "efficiency_of_an_ideal_solar_cell_0.5_μm_thick_by_direct_absorption_percent": 0.0}, "structure": {"origin_choice": 2, "cell": {"a": 5.549, "c": 12.436}, "sites": [["La", "8i", 0.0103, 0.0103, 0.1366], ["Ni", "4c", 0, 0, 0.5], ["O", "4a", 0.75, 0.25, 0], ["O", "4e", 0.25, 0.25, 0.4802], ["O", "8i", 0.0392, 0.0392, 0.6778]], "relaxed_in": "r²SCAN+U (U = 2.4 eV on Ni)", "starting_structure": "a measured one from the Crystallography Open Database"}, "ground_state": {"method": "r²SCAN+U", "program": "dft", "energy_above_hull_meV_per_atom": 10, "magnetic_order": "antiferromagnetic"}, "notes_on_the_results": {"notes": ["Every transition is moved up by 0.90 eV, which makes the least direct gap 3.88 eV, as in HSE06. The band gap in HSE06 is 3.44 eV, and without phonons nothing is absorbed between the two.", "The transition across r²SCAN+U's least direct gap, at Γ, is forbidden or nearly so: its Kane energy 2|p|²/m is under 0.01 eV. The first transition at that point whose mean Kane energy is 1 eV or more lies 2.10 eV higher.", "Direct absorption that is under 1 per μm, but can still matter in a thick piece, begins at the least direct gap of 3.88 eV.", "Some polarisation reaches 1 per μm at 4.38 eV, and at 4.67 eV all of them do, a spread of 0.30 eV. By axis, it is first reached at 4.38 eV across c and 4.67 eV along c.", "Up to 11 eV, the mean ε₂, smoothed, has peaks of 5.9 at 7.2 eV and 6.4 at 9.2 eV."]}, "run_times": {"this_property": ["HSE06 single point with band energies (28 atoms, 18 k-points, bands at 3 k-points, spin-polarised): 9.3 min on 16 vCPUs (Intel Xeon).", "r²SCAN+U single point with independent-particle optics, 2 runs (28 atoms, 100 k-points, spin-polarised): 51 s (1 k-point for the optics, 160 empty bands) and 40 min (199 empty bands) on 16 vCPUs (AMD EPYC).", "Together these used 13 vCPU-hours."]}}